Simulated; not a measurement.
{"formula": "Pd4Au3", "space_group": "C2/m", "property": "Mössbauer parameters", "of": {"nucleus": "197Au"}, "method": {"name": "r²SCAN", "program": "dft", "known_error": "Those of linear gold(I) were 11 to 38% too small, and those of square-planar gold(III) up to 1.9 mm/s off, most of all where the measured one is near zero."}, "notes": ["Spin–orbit coupling is left out, which can move the gradients at and beside Au. In our tests it moved some heavy elements' by next to nothing, and Bi's in Bi₂Se₃ by over half."], "values": {"sites": {"Au1": {"isomer_shift_mm_per_s": null, "quadrupole_splitting_mm_per_s": -0.53, "Vzz_1e21_V_per_m2": -4.94, "asymmetry": 0.22, "Vzz_axis": "at 49° to its shortest bond (to Au)"}, "Au2": {"isomer_shift_mm_per_s": null, "quadrupole_splitting_mm_per_s": -0.25, "Vzz_1e21_V_per_m2": -2.31, "asymmetry": 0.41, "Vzz_axis": "at 23° to its shortest bond (to Au)"}}}, "structure": {"cell": {"a": 14.049, "b": 2.757, "c": 6.745, "beta": 118.6}, "sites": [["Pd", "4i", 0.1445, 0, 0.828], ["Pd", "4i", 0.4369, 0, 0.5964], ["Au", "2a", 0, 0, 0], ["Au", "4i", 0.2173, 0, 0.2902]], "relaxed_in": "r²SCAN", "starting_structure": "a calculated one from the Alexandria database"}, "ground_state": {"method": "r²SCAN", "program": "dft", "energy_above_hull_meV_per_atom": 99, "magnetic_order": "none"}, "notes_on_the_results": {"notes": ["The parameters are for atoms at rest. Velocities are for the γ ray of 77.3 keV. The splitting has the sign of eQVzz, for the ground level's tabulated quadrupole moment Q of +547 mb (Stone, IAEA, INDC(NDS)-0833, 2021). A site's number counts its element's sites in the structure's order.", "At Au1 the isomer shift comes out as +0.87 mm/s.", "At Au2 the isomer shift comes out as +0.37 mm/s.", "By Löwdin's projections in the DFT code, Au1's d orbitals hold 9.72 electrons, and dxy + dx²−y² − (dxz + dyz)/2 − dz² is +0.01, with z along the axis of Vzz; Au2's d orbitals hold 9.74 electrons, and dxy + dx²−y² − (dxz + dyz)/2 − dz² is 0.00, with z along the axis of Vzz. These counts move charge from anions to cations, so they compare only between sites with like neighbours, and to about 0.03 electron. A positive imbalance makes Vzz more positive, but uneven p orbitals, which aren't counted, often outweigh it.", "The isomer shift is against a source in Pt, from the density at the nucleus by a straight line that is fitted to the measured shifts of 12 sites. It misses those by nearly a fifth of their range, so the shift isn't given as a value.", "The remaining notes are on the crystal's structure and ground state.", "Another structure of this formula, one from Alexandria in space group Immm, lies 87 meV per atom below the crystal."]}, "run_times": {"this_property": ["r²SCAN single point with electric field gradients (7 atoms, 3,600 k-points): 69 s on 16 vCPUs (Intel Xeon).", "r²SCAN single point with electric field gradients on a coarser k-mesh as a check (7 atoms, 1,728 k-points): 49 s on 4 vCPUs (Intel Xeon).", "r²SCAN single point (7 atoms, 768 k-points): 71 s on 4 vCPUs (Intel Xeon).", "Together these used 26 vCPU-minutes."]}}